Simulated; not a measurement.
{"title": "On LaCl₃(10-10), one La atom takes 3 NMe₂ in exchange for the surface's halide", "sort": "ligand exchange", "process": "A model of a step in thermal atomic layer etching. Materials and reagents are varied systematically, so this pair needn't be a known or workable etch.", "surface": "LaCl₃(10-10). The reacting atom is one of the top La atoms, chosen for its low coordination. It starts with 8 Cl as neighbours, of which no Cl is terminal.", "notation": "Each energy is that of its equation's right side less the left, so it's negative where energy is released. What isn't in square brackets is a gas. NMe₂ is dimethylamide.", "series": [{"series": "On LaCl₃(10-10), one La atom takes 3 of an anionic ligand in exchange for the surface's halide", "what_changes": "the ligand", "here": "NMe₂"}, {"series": "On LaCl₃(10-10), one La atom takes one NMe₂ after another", "what_changes": "their number", "here": 3}, {"series": "On chlorides, heavier halides and chlorinated surfaces, a metal atom takes as many NMe₂ as its valence", "what_changes": "the surface", "here": "LaCl₃(10-10)"}], "method": {"slab": "The slab was cut from the crystal, at r²SCAN+rVV10's lattice, as a stoichiometric and nonpolar one whose ending the learned potential PET-MAD chose. Both its sides were relaxed in r²SCAN+rVV10 before its lowest atoms were held. For this record DFT relaxed all but the 24 held atoms of the slab's 96 (La₂₄Cl₇₂), in a periodic cell of 14.92 by 15.09 Å at 60° (1.96 nm²) that is 32.5 Å high.", "dft": "Plane-wave PAW DFT in our DFT code, with a cutoff of 570 eV (around which the plane waves fade out), the Γ point alone, Gaussian smearing of 0.02 eV and a dipole correction. Each gas is one molecule in a box, at the same cutoff. Structures were converged on r²SCAN+rVV10's own forces, to 0.03 eV/Å unless a doubt says otherwise, by our optimiser, in which a learned potential only chooses the next point. Each energy is then a single point with a search for lower electronic states, magnetic ones included. The values in HSE06-D3(BJ), rev-vdW-DF2, RPBE and ωB97M-V are such single points on r²SCAN+rVV10's structures, and not those methods' own minima or saddles. RPBE has no dispersion term, so can put a state that dispersion binds, as it does a large adsorbed molecule, far too high.", "search": "Each changed surface was searched with the potential PET-MAD-S 1.6, learned from r²SCAN without spin, with D3(BJ) added, in 432 to 480 relaxations from random starts, short hot dynamics, ligands placed anew and hops of anions. Only forms in which every ligand is whole and bonded to the reacting atom, and no other metal atom has moved by over 1.6 Å, were counted. Those counts include a deeper search, from new starts and with more moves of anions, for the surface with 2 NMe₂ on its La atom and 2 Cl fewer, the surface with 3 NMe₂ on its La atom and 3 Cl fewer and the surface without its La atom and 3 Cl. The vacancy was also searched without the limit on moves, which gained 0.1 eV at most. Molecules' shapes and spins were searched with the learned potential OrbMol-v2. DFT relaxed the lowest one or few of each, and its own lowest is given. A lower form may exist.", "crystal": "The bulk crystal is LaCl₃ in the space group P6_3/m, relaxed in r²SCAN+rVV10, with a 4×4×5 mesh of k-points."}, "known_errors": ["This sort missed our check against the temperatures at which chlorosilanes and TiCl₄ begin to etch fluoride powders, which tests only an order. Over 17 cases, the energy of an atom's whole removal from one flat face in r²SCAN+rVV10 put 28 of 38 like pairs (74%) in the measured order, where the mark was 75% and chance gives 50%. Those cases rest on seven slabs, and no other ligand or sort of surface was tested.", "A search with twice the effort and another seed led DFT to a form of one of the changed surfaces over 0.1 eV lower in 11 of 46 repeated cases (by up to 1.33 eV). Those repeats were made without any deeper search. On halides, slabs with 1.5 to 2.1 times the atoms changed 12 cases' energies by 0.076 eV on average (2.1% of their mean size), and by at most 0.22. VASP, on the same structures and where it found the same total moments, changed 26 cases' energies by 0.035 eV on average (1.3% of their mean size), and by at most 0.18. A finer k-mesh changed 24 cases' energies by 0.007 eV on average (0.2% of their mean size), and by at most 0.08.", "With two or more ligands on the atom, one search alone can miss a far lower form. ", "Molecules and crystals passed our check of the changes between like cases, against measured or tabulated enthalpies, which include the vibrations that these energies lack. r²SCAN+rVV10's mean errors, with their shares of the enthalpies' mean size, were 0.17 eV (5%) for 19 sublimations of halides, 0.10 eV (9%) for 13 gaseous dimers and adducts, 0.31 eV (33%) for 9 gas reactions that each exchange two to four F for Cl (half of it from InF₃ alone) and 0.33 eV (35%) for 4 reactions that form gaseous acetylacetonates. In the first two groups its values mostly lie above the enthalpies. On r²SCAN+rVV10's structures the four shares were 4, 8, 50 and 52% in HSE06-D3(BJ); 11, 10, 39 and 46% in rev-vdW-DF2; 43, 42, 41 and 53% in RPBE; 4, 5, 35 and 24% in ωB97M-V.", "Energies are electronic ones, extrapolated to no smearing, with no zero-point, thermal or entropy terms and no spin–orbit coupling. They hold for this slab and coverage, and the slab's size wasn't varied for this case.", "These are differences between minima. No barrier was calculated, nor any decomposition of the ligands, and each gas is the one written molecule, though some would condense or form larger ones."], "values": [{"quantity": "energy to take up the last ligand from its acid", "definition": "[the surface with 2 NMe₂ on its La atom and 2 Cl fewer] + HNMe₂ → [the surface with 3 NMe₂ on its La atom and 3 Cl fewer] + HCl", "eV": {"r²SCAN+rVV10": 1.96, "HSE06-D3(BJ)": 1.97, "rev-vdW-DF2": 1.84, "RPBE": 1.93, "ωB97M-V": 2.18}, "agreement": "The 4 methods with dispersion agree on the sign, and span 0.34 eV, or 17% of r²SCAN+rVV10's value. RPBE, without dispersion, has the same sign as r²SCAN+rVV10."}, {"quantity": "energy for the atom to leave with its ligands", "definition": "[the surface with 3 NMe₂ on its La atom and 3 Cl fewer] → [the surface without its La atom and 3 Cl] + La(NMe₂)₃", "eV": {"r²SCAN+rVV10": 4.38, "HSE06-D3(BJ)": 4.44, "rev-vdW-DF2": 3.93, "RPBE": 1.08, "ωB97M-V": 4.74}, "agreement": "The 4 methods with dispersion agree on the sign, and span 0.81 eV, or 18% of r²SCAN+rVV10's value. RPBE, without dispersion, has the same sign as r²SCAN+rVV10."}, {"quantity": "energy for the atom to leave as its plain halide", "definition": "[the starting surface] → [the surface without its La atom and 3 Cl] + LaCl₃", "eV": {"r²SCAN+rVV10": 4.93, "HSE06-D3(BJ)": 5.1, "rev-vdW-DF2": 4.51, "RPBE": 2.21, "ωB97M-V": 5.44}, "agreement": "The 4 methods with dispersion agree on the sign, and span 0.93 eV, or 19% of r²SCAN+rVV10's value. RPBE, without dispersion, has the same sign as r²SCAN+rVV10."}, {"quantity": "energy of the whole removal from this site", "definition": "[the starting surface] + 3 HNMe₂ → [the surface without its La atom and 3 Cl] + La(NMe₂)₃ + 3 HCl", "eV": {"r²SCAN+rVV10": 9.35, "HSE06-D3(BJ)": 9.5, "rev-vdW-DF2": 8.62, "RPBE": 6.66, "ωB97M-V": 9.94}, "agreement": "The 4 methods with dispersion agree on the sign, and span 1.32 eV, or 14% of r²SCAN+rVV10's value. RPBE, without dispersion, has the same sign as r²SCAN+rVV10."}, {"quantity": "energy of the whole removal from the bulk crystal", "definition": "[one La atom's share of the bulk crystal] + 3 HNMe₂ → La(NMe₂)₃ + 3 HCl", "eV": {"r²SCAN+rVV10": 7.91, "HSE06-D3(BJ)": 8.05, "rev-vdW-DF2": 7.3, "RPBE": 5.95, "ωB97M-V": 8.3}, "agreement": "The 4 methods with dispersion agree on the sign, and span 1.00 eV, or 13% of r²SCAN+rVV10's value. RPBE, without dispersion, has the same sign as r²SCAN+rVV10."}], "notes": ["In the search for the surface with 3 NMe₂ on its La atom and 3 Cl fewer, DFT met a form 0.36 eV lower in which a ligand was no longer bonded to the reacting atom. That form was passed over, so the state may be metastable.", "With 3 NMe₂, a ligand is mainly bonded to a neighbouring La atom."], "states": {"about": "All of these are r²SCAN+rVV10's, unless a key names another method. An atom's number is its place in the cell, and a bonded neighbour is any atom within about 1.3 times the sum of the covalent radii. A slab's gap and edges are those of the whole thin slab at its k-points, surface states and underside included, so they aren't the material's own. Where a molecule has no bound empty level, its LUMO is a state of its box. The dipole is the whole cell's, and is positive where its positive end is on top. Numbers differ from state to state. Positions are those of the reacting atom, its ligands and their bonded neighbours, or of the atoms around a vacancy, with the vacuum along +z.", "each": [{"state": "the starting surface", "formula": "La₂₄Cl₇₂", "bonded_neighbours_Å": {"La22": "8 Cl at 2.87 to 3.00"}, "bonds_that_tie_it_to_the_surface_Å": {"La22": [2.87, 2.87, 2.89, 2.93, 2.95, 2.95, 3.0, 3.0]}, "bader_charges_e": {"La22": 2.14}, "gap_eV": {"r²SCAN+rVV10": 4.34, "HSE06-D3(BJ)": 5.71}, "band_edges_from_the_vacuum_eV": {"r²SCAN+rVV10": {"highest_filled": -8.01, "lowest_empty": -3.68}, "HSE06-D3(BJ)": {"highest_filled": -8.57, "lowest_empty": -2.87}}, "dipole_e_Å": -0.01, "positions_Å": "La22 11.19 1.09 16.20; Cl56 10.42 -1.09 14.37; Cl57 13.23 -1.09 16.48; Cl65 12.98 1.09 13.88; Cl75 10.42 3.28 14.37; Cl76 13.23 3.28 16.48; Cl77 8.31 1.09 15.90; Cl85 10.32 -1.09 17.85; Cl89 10.31 3.28 17.85"}, {"state": "the surface with 2 NMe₂ on its La atom and 2 Cl fewer", "formula": "La₂₄C₄H₁₂N₂Cl₇₀", "other_starts_relaxed_by_dft_lie_higher_by_eV": [0.02, 0.07, 0.08], "bonded_neighbours_Å": {"La22": "N95 2.61, N104 2.63, H102 2.69, Cl77 2.94, Cl75 2.99, Cl76 3.01, Cl56 3.01, Cl65 3.05, Cl57 3.06, C97 3.00"}, "bonds_that_tie_it_to_the_surface_Å": {"La22": [2.94, 2.99, 3.01, 3.01, 3.05, 3.06]}, "ligands'_bonds_to_metal_atoms_Å": ["NMe₂: N95–La14 2.61, N95–La22 2.61, C97–La22 3.00", "NMe₂: N104–La20 2.57, N104–La22 2.63, C105–La20 3.02"], "rise_from_its_starting_place_Å": 0.17, "bader_charges_e": {"La22": 2.11, "N95": -1.21, "N104": -1.21, "sum over the ligands": -1.22}, "gap_eV": {"r²SCAN+rVV10": 3.0, "HSE06-D3(BJ)": 4.39}, "dipole_e_Å": 0.75}, {"state": "the surface with 3 NMe₂ on its La atom and 3 Cl fewer", "formula": "La₂₄C₆H₁₈N₃Cl₆₉", "other_starts_relaxed_by_dft_lie_higher_by_eV": [0.0, 0.19], "bonded_neighbours_Å": {"La22": "N103 2.24, N112 2.71, N94 2.83, Cl57 2.95, Cl76 3.07, Cl56 3.15, Cl65 3.16, C104 2.98, C95 3.16"}, "bonds_that_tie_it_to_the_surface_Å": {"La22": [2.95, 3.07, 3.15, 3.16]}, "ligands'_bonds_to_metal_atoms_Å": ["NMe₂: N94–La14 2.35, N94–La22 2.83, C96–La14 2.90, H102–La14 2.52", "NMe₂: N103–La22 2.24, C104–La22 2.98", "NMe₂: N112–La20 2.41, N112–La22 2.71, C113–La20 2.90, C114–La20 2.89"], "rise_from_its_starting_place_Å": 0.67, "bader_charges_e": {"La22": 2.07, "N94": -1.22, "N103": -1.21, "N112": -1.17, "sum over the ligands": -1.72}, "gap_eV": {"r²SCAN+rVV10": 1.99, "HSE06-D3(BJ)": 3.27}, "band_edges_from_the_vacuum_eV": {"r²SCAN+rVV10": {"highest_filled": -5.05, "lowest_empty": -3.06}, "HSE06-D3(BJ)": {"highest_filled": -5.61, "lowest_empty": -2.34}}, "dipole_e_Å": 0.66, "positions_Å": "La14 11.18 -3.33 16.24; La20 11.14 5.53 16.12; La22 11.31 0.83 16.87; Cl56 10.45 -1.09 14.53; Cl57 13.37 -1.26 16.51; Cl65 13.07 1.30 14.28; Cl76 8.39 1.13 16.01; N94 10.59 -1.73 17.85; C95 9.36 -1.17 18.35; C96 11.44 -2.24 18.91; H97 9.47 -0.13 18.74; H98 8.95 -1.74 19.20; H99 8.59 -1.13 17.58; H100 10.86 -2.73 19.70; H101 12.09 -1.47 19.35; H102 12.15 -3.01 18.54; N103 12.03 0.93 18.99; C104 13.47 1.02 18.92; C105 11.57 0.92 20.36; H106 13.82 1.19 17.89; H107 13.99 0.11 19.26; H108 13.87 1.87 19.51; H109 10.48 0.87 20.40; H110 11.88 1.82 20.90; H111 11.95 0.06 20.93; N112 11.54 3.49 17.34; C113 10.35 3.63 18.16; C114 12.68 4.04 18.06; H115 9.48 3.15 17.69; H116 10.05 4.69 18.36; H117 10.50 3.21 19.17; H118 12.72 3.69 19.10; H119 12.64 5.16 18.17; H120 13.62 3.80 17.57"}, {"state": "HNMe₂", "formula": "C₂H₇N", "bonded_neighbours_Å": {"H1": "N2 1.01"}, "bader_charges_e": {"H1": 0.34, "N2": -1.03}}, {"state": "HCl", "formula": "HCl", "bonded_neighbours_Å": {"H1": "Cl2 1.28"}, "bader_charges_e": {"H1": 0.29, "Cl2": -0.29}}, {"state": "the surface without its La atom and 3 Cl", "formula": "La₂₃Cl₆₉", "other_starts_relaxed_by_dft_lie_higher_by_eV": [0.01, 0.19, 0.56], "bonded_neighbours_Å": {"Cl55": "La13 2.77, La14 2.88", "Cl73": "La21 2.77, La20 2.88", "Cl63": "La17 2.80, La16 2.80", "Cl85": "La20 2.76, La16 2.98", "Cl81": "La14 2.76, La17 2.98", "La14": "Cl81 2.76, Cl54 2.85, Cl55 2.88, Cl59 2.89, Cl82 2.90, Cl56 2.90, Cl76 2.94", "La20": "Cl85 2.76, Cl61 2.85, Cl73 2.88, Cl84 2.89, Cl68 2.89, Cl70 2.90, Cl69 2.93", "La16": "9 Cl at 2.80 to 3.09"}, "gap_eV": {"r²SCAN+rVV10": 4.16, "HSE06-D3(BJ)": 5.48}, "dipole_e_Å": 0.16, "positions_Å": "La14 18.58 9.74 15.98; La16 22.20 16.32 14.21; La20 18.58 18.67 15.98; Cl55 17.50 12.23 15.02; Cl63 20.38 14.20 14.05; Cl73 17.50 16.18 15.02; Cl81 20.50 11.62 16.61; Cl85 20.50 16.79 16.61"}, {"state": "La(NMe₂)₃", "formula": "LaC₆H₁₈N₃", "bonded_neighbours_Å": {"La1": "N20 2.28, N2 2.28, N11 2.28, C3 3.11, C22 3.12, C12 3.12"}, "bader_charges_e": {"La1": 1.95, "N2": -1.24, "N11": -1.24, "N20": -1.24}, "homo_lumo_gap_eV": {"r²SCAN+rVV10": 2.98, "HSE06-D3(BJ)": 3.47}, "positions_Å": "La1 10.25 9.46 9.46; N2 11.41 10.84 8.06; C3 12.67 10.26 7.67; C4 11.23 12.15 7.47; H5 13.54 10.85 8.00; H6 12.76 10.13 6.58; H7 12.79 9.26 8.11; H8 11.24 12.12 6.37; H9 12.03 12.85 7.77; H10 10.28 12.59 7.78; N11 8.32 10.27 10.38; C12 7.75 11.33 9.58; C13 7.54 10.02 11.56; H14 7.70 12.29 10.11; H15 6.72 11.10 9.24; H16 8.35 11.50 8.67; H17 6.51 9.71 11.33; H18 7.46 10.92 12.20; H19 7.99 9.23 12.17; N20 11.45 7.97 10.69; C21 12.83 7.58 10.82; C22 10.61 7.25 11.62; H23 12.98 6.50 10.61; H24 13.22 7.75 11.84; H25 13.46 8.14 10.13; H26 10.88 7.43 12.68; H27 10.64 6.16 11.47; H28 9.56 7.55 11.51"}, {"state": "LaCl₃", "formula": "LaCl₃", "bonded_neighbours_Å": {"La1": "Cl3 2.58, Cl4 2.58, Cl2 2.58"}, "bader_charges_e": {"La1": 2.07, "Cl4": -0.69}}]}, "run_times": ["r²SCAN+rVV10 relaxation in our DFT code, with the learned potential PET-MAD choosing the steps, 17 runs (92 to 120 atoms): 38 to 753 s each on 16 vCPUs (AMD EPYC, Intel Xeon).", "r²SCAN+rVV10 single point in our DFT code, with a search for lower electronic states, 17 runs (92 to 120 atoms): 76 to 334 s each on 16 vCPUs (AMD EPYC, Intel Xeon).", "search for low forms with the learned potential PET-MAD and D3(BJ), 9 runs (92 to 120 atoms): 737 to 2,431 s each on 16 vCPUs (AMD EPYC, Intel Xeon).", "search for low forms with the learned potential PET-MAD and D3(BJ) (96 atoms): 1,406 s on 32 vCPUs (AMD EPYC).", "rev-vdW-DF2 single point in our DFT code, with a search for lower electronic states, 5 runs (92 to 120 atoms): 58 to 156 s each on 16 vCPUs (AMD EPYC, Intel Xeon).", "RPBE single point in our DFT code, with a search for lower electronic states, 5 runs (92 to 120 atoms): 40 to 155 s each on 16 vCPUs (AMD EPYC, Intel Xeon).", "HSE06-D3(BJ) single point in our DFT code, with a search for lower electronic states, 3 runs (92 to 96 atoms): 18 to 22 s each on one H200.", "ωB97M-V single point in our DFT code, with a search for lower electronic states, 3 runs (96 to 120 atoms): 46 to 62 s each on one H100.", "HSE06-D3(BJ) single point in our DFT code, with a search for lower electronic states, 2 runs (112 to 120 atoms): 23 s each on one H100.", "search for a molecule's low forms with the learned potential OrbMol-v2, 4 runs (2 to 28 atoms): 9 to 93 s each on 8 vCPUs (AMD EPYC, Intel Xeon).", "r²SCAN+rVV10 relaxation of a molecule in our DFT code, with the learned potential OrbMol-v2 choosing the steps, 4 runs (2 to 28 atoms): 13 to 82 s each on 16 vCPUs (AMD EPYC).", "r²SCAN+rVV10 single point of a molecule in our DFT code, with a search for lower electronic states, 3 runs (2 to 10 atoms): 37 to 39 s each on 8 vCPUs (AMD EPYC).", "rev-vdW-DF2 single point of a molecule in our DFT code, with a search for lower electronic states, 3 runs (2 to 10 atoms): 21 to 26 s each on 8 vCPUs (AMD EPYC).", "RPBE single point of a molecule in our DFT code, with a search for lower electronic states, 3 runs (2 to 10 atoms): 9 to 13 s each on 8 vCPUs (AMD EPYC).", "HSE06-D3(BJ) single point of a molecule in our DFT code, with a search for lower electronic states, 3 runs (2 to 10 atoms): 17 to 31 s each on 8 vCPUs (AMD EPYC).", "ωB97M-V single point of a molecule in our DFT code, with a search for lower electronic states, 3 runs (2 to 10 atoms): 60 to 83 s each on 8 vCPUs (AMD EPYC).", "ωB97M-V single point in our DFT code, with a search for lower electronic states, 2 runs (92 atoms): 45 to 48 s each on one H200.", "r²SCAN+rVV10 single point of a molecule in our DFT code, with a search for lower electronic states (28 atoms): 115 s on 16 vCPUs (Intel Xeon).", "rev-vdW-DF2 single point of a molecule in our DFT code, with a search for lower electronic states (28 atoms): 57 s on 16 vCPUs (Intel Xeon).", "RPBE single point of a molecule in our DFT code, with a search for lower electronic states (28 atoms): 19 s on 16 vCPUs (AMD EPYC).", "HSE06-D3(BJ) single point of a molecule in our DFT code, with a search for lower electronic states (28 atoms): 107 s on 16 vCPUs (Intel Xeon).", "ωB97M-V single point of a molecule in our DFT code, with a search for lower electronic states (28 atoms): 165 s on 16 vCPUs (AMD EPYC).", "r²SCAN+rVV10 single point of the bulk crystal in our DFT code, with a search for lower electronic states (8 atoms): 7 s on 16 vCPUs (AMD EPYC).", "rev-vdW-DF2 single point of the bulk crystal in our DFT code, with a search for lower electronic states (8 atoms): 5 s on 16 vCPUs (AMD EPYC).", "RPBE single point of the bulk crystal in our DFT code, with a search for lower electronic states (8 atoms): 5 s on 16 vCPUs (AMD EPYC).", "HSE06-D3(BJ) single point of the bulk crystal in our DFT code, with a search for lower electronic states (8 atoms): 97 s on 16 vCPUs (AMD EPYC).", "ωB97M-V single point of the bulk crystal in our DFT code, with a search for lower electronic states (8 atoms): 18 s on one H200."]}